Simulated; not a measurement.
{"formula": "CsLuP2O7", "space_group": "P2_1/c", "property": "band gap under pressure", "method": {"name": "r²SCAN, from cells of slightly less and more volume with the shape and atoms relaxed, at 0 K", "program": "dft", "known_error": "In our tests of r²SCAN on nine mostly stiff crystals without moments, the gap's dE/d ln V was on average 1.0 eV from the measured one and its dE/dP 7 meV per GPa, though a soft crystal's error per GPa can be many times that."}, "notes": ["The remaining notes are on the crystal's structure and ground state.", "The gap in r²SCAN is typically 20 to 30% too narrow, by our tests."], "structure": {"cell": {"a": 7.898, "b": 10.751, "c": 8.74, "beta": 104.49}, "sites": [["Cs", "4e", 0.1967, 0.1917, 0.0515], ["Lu", "4e", 0.2371, 0.5996, 0.2552], ["P", "4e", 0.1313, 0.5956, 0.8251], ["P", "4e", 0.4252, 0.6292, 0.6835], ["O", "4e", -0.0016, 0.0019, 0.769], ["O", "4e", 0.0863, 0.727, 0.7624], ["O", "4e", 0.1523, 0.5857, 0.0006], ["O", "4e", 0.3186, 0.559, 0.7947], ["O", "4e", 0.3246, 0.6044, 0.5148], ["O", "4e", 0.395, 0.0695, 0.773], ["O", "4e", 0.4371, 0.7341, 0.2286]], "relaxed_in": "r²SCAN", "starting_structure": "a calculated one from the Materials Project"}, "values": {"gap_slope_with_pressure_meV_per_GPa": 88.1, "gap_slope_with_log_volume_eV": -3.88, "least_direct_gap_slope_with_log_volume_eV": -5.25, "hydrostatic_bulk_modulus_GPa": 44.0}, "ground_state": {"method": "r²SCAN", "program": "dft", "energy_above_hull_meV_per_atom": 0, "band_gap_eV": 5.88, "magnetic_order": "none"}, "notes_on_the_results": {"notes": ["With 2% less and more volume (steps of 0.02 in ln V), and the shape and atoms relaxed, the pressure changes by +0.91 and −0.85 GPa, which is a bulk modulus of 44.0 GPa. Each 1% of volume changes a by 0.45%, b by 0.31% and c by 0.29%, and the angles too.", "The r²SCAN gap changes by +77 meV when squeezed and by −78 meV when stretched, so dE/d ln V is −3.88 eV and dE/dP is 88.1 meV per GPa.", "The least direct gap changes by +105 meV when squeezed and by −105 meV when stretched, so its dE/d ln V is −5.25 eV and its dE/dP is 119.4 meV per GPa."]}, "run_times": {"this_property": ["r²SCAN relaxation in a fixed cell, 9 runs (44 atoms, 60 k-points): from 69 s (4 steps) to 2.8 min (6 steps) on 16 vCPUs (Intel Xeon), summing to 18 min.", "r²SCAN single point with band energies, 3 runs (44 atoms, 16 k-points, bands at 57 k-points): 37 to 76 s each on 16 vCPUs (Intel Xeon), summing to 2.9 min.", "Together these used 5.4 vCPU-hours."]}}